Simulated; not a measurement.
{"series": "F atoms in place of O in amorphous In–Ga–Zn oxide (In:Ga:Zn = 2:1:3)", "what_changes": "the site, named by the metals about the O that was taken out", "about": "These values are gathered from the members' own records, and the series may have further members that aren't given here. A pair of members is compared in the methods that have both. The methods disagree on it if two put it in opposite orders, each by more than any stated margin, and it's otherwise too close to tell if one is within that margin. Signs are counted likewise. A percentage is null where the mean size is within the margin. Agreement between methods doesn't show that they're right.", "quantities": [{"quantity": "the level (+1/−1) from the conduction edge, in eV", "methods_and_checks": ["Plane-wave PAW DFT in our DFT code, in periodic amorphous cells of about 72 metal atoms that a learned potential quenched and r²SCAN relaxed. r²SCAN found the structures, and the hybrids are single points there. DD-PBE0 has 1/ε∞ of exact exchange, and HISS is a double range-separated hybrid. Each site is an O that was chosen at random, apart from its cell's others. \"HSE06, relaxed\" is no single point, but has each structure converged again in HSE06. At each charge DFT relaxed starting structures about the site. Where a first round of those gave a form of the wanted sort, with an even number of electrons, a learned potential proposed more. The lowest form of that sort was taken, which needn't be the lowest in the cell. Where hops were searched, it then settled, step by step, into any lower minimum that it reaches with its charge kept, either over less than 0.2 eV or, if that minimum is no hop away, by a way no higher than its lowest hop. The film wasn't annealed about it. At +1 it's the ion F⁻ at the chosen O's site, or within 2.5 Å of it. At −1, r²SCAN searched for a form that traps two further electrons on metals, of which one lies within 4.2 Å of that site or of the ion. Where there is none, or the level (+1/−1) lies over the conduction edge, it's a shallow donor as far as this search shows, and any such trap is at most metastable. Its starts had the ion at or beside its site, so that form and level are for an ion that has had no time to diffuse away. Parting into a neutral vacancy and a distant ion is often lower, and is estimated apart, where both were calculated. That adds the vacancy's formation energy to that of the added ion that is its cell's lowest in r²SCAN, with no interaction or barrier. Charge 0 wasn't searched, since all three traps of one electron that we tested gave it to the band in a larger cell. A formation energy has the Fermi level at the same method's conduction edge, counts F from ½F₂ and O from ½O₂ at rest, and has Kumagai and Oba's correction for a charge's images. A level (q/q′) is the Fermi level at which those charges' lowest forms tie. Unless they say otherwise, levels are counted from the same method's conduction edge in the perfect cell, with its atoms at rest, so a positive one is in the band. The valence edge is that cell's highest filled level, and a level under it means that the holes would rather be in the band. Two charges' forms may lie at different places, and what is calculated from both then includes the energy of that move. A site that has no such form, as one that traps nothing, has no value. At 30 sites of ten such defects in three compositions, r²SCAN's search was repeated with up to twice the starts and other random shakes. Of their 55 forms, 51 kept their energy within 0.05 eV. The other four differed by 0.3 to 0.5 eV (20 to 35% of r²SCAN's mean gap), two each way, so a search can miss a lower form. The two that fell were among the five traps beside F or Cl, so the level (+1/−1) may well be too high, there by 0.15 eV. In cells four times as large, relaxed again in r²SCAN at the lower cutoff and with no new search, 55 formation energies moved by 0.13 eV, and 39 levels by 0.12 (root mean squares; both about 9% of that gap). Those of charged added O, of two holes and of two trapped electrons moved by up to 0.5. At the same structures, 16 r²SCAN levels differed in VASP by 0.04 eV, and 47 formation energies by 0.08 (root mean squares; 3 and 6% of that gap). From each method's conduction edge, 27 two-electron levels of added O, and of N, F or Cl in an O's place, lay on average 0.60 eV higher in r²SCAN than in the RPA with G₀W₀'s edge, and 0.42 higher in HSE06 (20 and 14% of G₀W₀'s gap). DD-PBE0's and HISS's differed from the RPA's by 2 and 4% of it (root mean squares). No energy or level of this defect in an amorphous film was compared with a measurement, so those and their trends with composition are unchecked. In crystals, the enthalpies of making ZnF₂ and GaF₃ from their metals' oxides and F₂, with O₂ given off, were compared with measured ones, at 298 K and with r²SCAN's harmonic modes. HSE06's were 2.5% off (0.05 eV for each F; a root mean square), within our bar of 0.2 eV, r²SCAN's and DD-PBE0's 3%, and HISS's 6%. In crystalline In₂O₃ and ZnO, r²SCAN's search found no form that traps further electrons. That agrees with measured films of In₂O₃ and (Mg,Zn)O, in which F is a shallow donor, though most of their F gives no carrier. HSE06's gap of amorphous InGaZnO₄ is 21% under measured ones, and DD-PBE0's and HISS's are 8 to 9% over."], "members": [{"member": "cell 1, site 117 (In2Zn)", "note": "One of its forms is shallow in r²SCAN.", "HSE06": 1.02, "HISS": 0.77, "HSE06, relaxed": 0.98}, {"member": "cell 1, site 143 (InZn2)", "note": "One of its forms is shallow in r²SCAN.", "DD-PBE0": 0.89, "HISS": 0.98}, {"member": "cell 2, site 155 (InGaZn2)", "r²SCAN": 0.82, "HSE06": 0.61, "DD-PBE0": 0.27, "HISS": 0.29, "HSE06, relaxed": 0.58}, {"member": "cell 2, site 161 (InGa2Zn)", "note": "One of its forms is shallow in r²SCAN.", "DD-PBE0": 0.19, "HISS": 0.29, "HSE06, relaxed": 0.48}, {"member": "cell 3, site 121 (In2Zn2)", "note": "One of its forms is shallow in r²SCAN.", "DD-PBE0": 0.99, "HISS": 1.09}, {"member": "cell 3, site 135 (In4)", "note": "One of its forms is shallow in r²SCAN.", "DD-PBE0": 0.88}, {"member": "cell 4, site 109 (GaZn3)", "note": "One of its forms is shallow in r²SCAN.", "DD-PBE0": 0.43, "HISS": 0.49, "HSE06, relaxed": 0.71}, {"member": "cell 4, site 117 (In2Zn2)", "note": "Its charges' forms lie 2.3 Å apart. One of its forms is shallow in r²SCAN.", "DD-PBE0": 0.19, "HISS": 0.24, "HSE06, relaxed": 0.47}, {"member": "cell 5, site 154 (In3Zn)", "note": "One of its forms is shallow in r²SCAN.", "DD-PBE0": 0.99, "HISS": 1.07, "HSE06, relaxed": 1.28}, {"member": "cell 5, site 88 (InZn2)", "note": "A form of it settled lower while its hops were searched. One of its forms is shallow in r²SCAN.", "HSE06": 0.79, "DD-PBE0": 0.46, "HISS": 0.54}, {"member": "cell 6, site 119 (In3Zn)", "note": "Its charges' forms lie 3.1 Å apart. One of its forms is shallow in r²SCAN.", "DD-PBE0": 1.0, "HISS": 1.11, "HSE06, relaxed": 1.28}, {"member": "cell 6, site 121 (In2Ga)", "note": "A form of it settled lower while its hops were searched. One of its forms is shallow in r²SCAN.", "HSE06, relaxed": 1.36}, {"member": "cell 7, site 161 (In2Zn2)", "note": "One of its forms is shallow in r²SCAN.", "DD-PBE0": 0.86, "HSE06, relaxed": 1.13}, {"member": "cell 7, site 80 (GaZn2)", "note": "One of its forms is shallow in r²SCAN.", "DD-PBE0": 0.35, "HISS": 0.4, "HSE06, relaxed": 0.65}]}, {"quantity": "the formation energy at charge +1, in eV", "methods_and_checks": ["Plane-wave PAW DFT in our DFT code, in periodic amorphous cells of about 72 metal atoms that a learned potential quenched and r²SCAN relaxed. r²SCAN found the structures, and the hybrids are single points there. DD-PBE0 has 1/ε∞ of exact exchange, and HISS is a double range-separated hybrid. Each site is an O that was chosen at random, apart from its cell's others. \"HSE06, relaxed\" is no single point, but has each structure converged again in HSE06. At each charge DFT relaxed starting structures about the site. Where a first round of those gave a form of the wanted sort, with an even number of electrons, a learned potential proposed more. The lowest form of that sort was taken, which needn't be the lowest in the cell. Where hops were searched, it then settled, step by step, into any lower minimum that it reaches with its charge kept, either over less than 0.2 eV or, if that minimum is no hop away, by a way no higher than its lowest hop. The film wasn't annealed about it. At +1 it's the ion F⁻ at the chosen O's site, or within 2.5 Å of it. At −1, r²SCAN searched for a form that traps two further electrons on metals, of which one lies within 4.2 Å of that site or of the ion. Where there is none, or the level (+1/−1) lies over the conduction edge, it's a shallow donor as far as this search shows, and any such trap is at most metastable. Its starts had the ion at or beside its site, so that form and level are for an ion that has had no time to diffuse away. Parting into a neutral vacancy and a distant ion is often lower, and is estimated apart, where both were calculated. That adds the vacancy's formation energy to that of the added ion that is its cell's lowest in r²SCAN, with no interaction or barrier. Charge 0 wasn't searched, since all three traps of one electron that we tested gave it to the band in a larger cell. A formation energy has the Fermi level at the same method's conduction edge, counts F from ½F₂ and O from ½O₂ at rest, and has Kumagai and Oba's correction for a charge's images. A level (q/q′) is the Fermi level at which those charges' lowest forms tie. Unless they say otherwise, levels are counted from the same method's conduction edge in the perfect cell, with its atoms at rest, so a positive one is in the band. The valence edge is that cell's highest filled level, and a level under it means that the holes would rather be in the band. Two charges' forms may lie at different places, and what is calculated from both then includes the energy of that move. A site that has no such form, as one that traps nothing, has no value. At 30 sites of ten such defects in three compositions, r²SCAN's search was repeated with up to twice the starts and other random shakes. Of their 55 forms, 51 kept their energy within 0.05 eV. The other four differed by 0.3 to 0.5 eV (20 to 35% of r²SCAN's mean gap), two each way, so a search can miss a lower form. The two that fell were among the five traps beside F or Cl, so the level (+1/−1) may well be too high, there by 0.15 eV. In cells four times as large, relaxed again in r²SCAN at the lower cutoff and with no new search, 55 formation energies moved by 0.13 eV, and 39 levels by 0.12 (root mean squares; both about 9% of that gap). Those of charged added O, of two holes and of two trapped electrons moved by up to 0.5. At the same structures, 16 r²SCAN levels differed in VASP by 0.04 eV, and 47 formation energies by 0.08 (root mean squares; 3 and 6% of that gap). From each method's conduction edge, 27 two-electron levels of added O, and of N, F or Cl in an O's place, lay on average 0.60 eV higher in r²SCAN than in the RPA with G₀W₀'s edge, and 0.42 higher in HSE06 (20 and 14% of G₀W₀'s gap). DD-PBE0's and HISS's differed from the RPA's by 2 and 4% of it (root mean squares). No energy or level of this defect in an amorphous film was compared with a measurement, so those and their trends with composition are unchecked. In crystals, the enthalpies of making ZnF₂ and GaF₃ from their metals' oxides and F₂, with O₂ given off, were compared with measured ones, at 298 K and with r²SCAN's harmonic modes. HSE06's were 2.5% off (0.05 eV for each F; a root mean square), within our bar of 0.2 eV, r²SCAN's and DD-PBE0's 3%, and HISS's 6%. In crystalline In₂O₃ and ZnO, r²SCAN's search found no form that traps further electrons. That agrees with measured films of In₂O₃ and (Mg,Zn)O, in which F is a shallow donor, though most of their F gives no carrier. HSE06's gap of amorphous InGaZnO₄ is 21% under measured ones, and DD-PBE0's and HISS's are 8 to 9% over."], "members": [{"member": "cell 1, site 117 (In2Zn)", "r²SCAN": -1.85, "HSE06": -1.68, "DD-PBE0": -1.35, "HISS": -1.34, "HSE06, relaxed": -1.65}, {"member": "cell 1, site 143 (InZn2)", "note": "Its own metals are In2Zn.", "r²SCAN": -1.89, "HSE06": -1.94, "DD-PBE0": -1.62, "HISS": -1.79, "HSE06, relaxed": -1.91}, {"member": "cell 2, site 155 (InGaZn2)", "r²SCAN": -0.41, "HSE06": -0.19, "DD-PBE0": 0.15, "HISS": 0.19, "HSE06, relaxed": -0.16}, {"member": "cell 2, site 161 (InGa2Zn)", "note": "Its own metals are InGaZn.", "r²SCAN": -0.86, "HSE06": -0.63, "DD-PBE0": -0.3, "HISS": -0.29, "HSE06, relaxed": -0.59}, {"member": "cell 3, site 121 (In2Zn2)", "note": "Its own metals are In2Zn.", "r²SCAN": -0.98, "HSE06": -0.77, "DD-PBE0": -0.43, "HISS": -0.4, "HSE06, relaxed": -0.73}, {"member": "cell 3, site 135 (In4)", "note": "Its own metals are In3.", "r²SCAN": -1.63, "DD-PBE0": -1.08, "HISS": -1.09, "HSE06, relaxed": -1.38}, {"member": "cell 4, site 109 (GaZn3)", "note": "Its own metals are Zn3.", "r²SCAN": -1.45, "HSE06": -1.3, "DD-PBE0": -0.96, "HISS": -0.99, "HSE06, relaxed": -1.23}, {"member": "cell 4, site 117 (In2Zn2)", "r²SCAN": -1.13, "DD-PBE0": -0.6, "HSE06, relaxed": -0.86}, {"member": "cell 5, site 154 (In3Zn)", "note": "Its own metals are In3.", "r²SCAN": -1.62, "DD-PBE0": -1.06, "HISS": -1.05, "HSE06, relaxed": -1.36}, {"member": "cell 5, site 88 (InZn2)", "note": "A form of it settled lower while its hops were searched.", "r²SCAN": -1.37, "HSE06": -1.19, "DD-PBE0": -0.86, "HSE06, relaxed": -1.14}, {"member": "cell 6, site 119 (In3Zn)", "r²SCAN": -1.57, "DD-PBE0": -1.06, "HISS": -1.12, "HSE06, relaxed": -1.36}, {"member": "cell 6, site 121 (In2Ga)", "note": "Its own metals are In2. A form of it settled lower while its hops were searched.", "HSE06": -1.9, "DD-PBE0": -1.57, "HISS": -1.65, "HSE06, relaxed": -1.88}, {"member": "cell 7, site 161 (In2Zn2)", "note": "Its own metals are In2Zn.", "r²SCAN": -1.37, "HSE06": -1.14, "DD-PBE0": -0.8, "HISS": -0.77, "HSE06, relaxed": -1.11}, {"member": "cell 7, site 80 (GaZn2)", "r²SCAN": -1.23, "HSE06": -1.02, "DD-PBE0": -0.68, "HISS": -0.65, "HSE06, relaxed": -0.98}]}, {"quantity": "the formation energy at charge −1, in eV", "methods_and_checks": ["Plane-wave PAW DFT in our DFT code, in periodic amorphous cells of about 72 metal atoms that a learned potential quenched and r²SCAN relaxed. r²SCAN found the structures, and the hybrids are single points there. DD-PBE0 has 1/ε∞ of exact exchange, and HISS is a double range-separated hybrid. Each site is an O that was chosen at random, apart from its cell's others. \"HSE06, relaxed\" is no single point, but has each structure converged again in HSE06. At each charge DFT relaxed starting structures about the site. Where a first round of those gave a form of the wanted sort, with an even number of electrons, a learned potential proposed more. The lowest form of that sort was taken, which needn't be the lowest in the cell. Where hops were searched, it then settled, step by step, into any lower minimum that it reaches with its charge kept, either over less than 0.2 eV or, if that minimum is no hop away, by a way no higher than its lowest hop. The film wasn't annealed about it. At +1 it's the ion F⁻ at the chosen O's site, or within 2.5 Å of it. At −1, r²SCAN searched for a form that traps two further electrons on metals, of which one lies within 4.2 Å of that site or of the ion. Where there is none, or the level (+1/−1) lies over the conduction edge, it's a shallow donor as far as this search shows, and any such trap is at most metastable. Its starts had the ion at or beside its site, so that form and level are for an ion that has had no time to diffuse away. Parting into a neutral vacancy and a distant ion is often lower, and is estimated apart, where both were calculated. That adds the vacancy's formation energy to that of the added ion that is its cell's lowest in r²SCAN, with no interaction or barrier. Charge 0 wasn't searched, since all three traps of one electron that we tested gave it to the band in a larger cell. A formation energy has the Fermi level at the same method's conduction edge, counts F from ½F₂ and O from ½O₂ at rest, and has Kumagai and Oba's correction for a charge's images. A level (q/q′) is the Fermi level at which those charges' lowest forms tie. Unless they say otherwise, levels are counted from the same method's conduction edge in the perfect cell, with its atoms at rest, so a positive one is in the band. The valence edge is that cell's highest filled level, and a level under it means that the holes would rather be in the band. Two charges' forms may lie at different places, and what is calculated from both then includes the energy of that move. A site that has no such form, as one that traps nothing, has no value. At 30 sites of ten such defects in three compositions, r²SCAN's search was repeated with up to twice the starts and other random shakes. Of their 55 forms, 51 kept their energy within 0.05 eV. The other four differed by 0.3 to 0.5 eV (20 to 35% of r²SCAN's mean gap), two each way, so a search can miss a lower form. The two that fell were among the five traps beside F or Cl, so the level (+1/−1) may well be too high, there by 0.15 eV. In cells four times as large, relaxed again in r²SCAN at the lower cutoff and with no new search, 55 formation energies moved by 0.13 eV, and 39 levels by 0.12 (root mean squares; both about 9% of that gap). Those of charged added O, of two holes and of two trapped electrons moved by up to 0.5. At the same structures, 16 r²SCAN levels differed in VASP by 0.04 eV, and 47 formation energies by 0.08 (root mean squares; 3 and 6% of that gap). From each method's conduction edge, 27 two-electron levels of added O, and of N, F or Cl in an O's place, lay on average 0.60 eV higher in r²SCAN than in the RPA with G₀W₀'s edge, and 0.42 higher in HSE06 (20 and 14% of G₀W₀'s gap). DD-PBE0's and HISS's differed from the RPA's by 2 and 4% of it (root mean squares). No energy or level of this defect in an amorphous film was compared with a measurement, so those and their trends with composition are unchecked. In crystals, the enthalpies of making ZnF₂ and GaF₃ from their metals' oxides and F₂, with O₂ given off, were compared with measured ones, at 298 K and with r²SCAN's harmonic modes. HSE06's were 2.5% off (0.05 eV for each F; a root mean square), within our bar of 0.2 eV, r²SCAN's and DD-PBE0's 3%, and HISS's 6%. In crystalline In₂O₃ and ZnO, r²SCAN's search found no form that traps further electrons. That agrees with measured films of In₂O₃ and (Mg,Zn)O, in which F is a shallow donor, though most of their F gives no carrier. HSE06's gap of amorphous InGaZnO₄ is 21% under measured ones, and DD-PBE0's and HISS's are 8 to 9% over."], "members": [{"member": "cell 1, site 117 (In2Zn)", "note": "One of its forms is shallow in r²SCAN.", "HSE06": 0.36, "DD-PBE0": 0.03, "HISS": 0.19, "HSE06, relaxed": 0.32}, {"member": "cell 1, site 143 (InZn2)", "note": "One of its forms is shallow in r²SCAN.", "HSE06": 0.49, "DD-PBE0": 0.15, "HISS": 0.17, "HSE06, relaxed": 0.46}, {"member": "cell 2, site 155 (InGaZn2)", "note": "Its own metals are GaZn3.", "HSE06": 1.03, "DD-PBE0": 0.68, "HISS": 0.77, "HSE06, relaxed": 1.0}, {"member": "cell 2, site 161 (InGa2Zn)", "note": "Its own metals are GaZn. One of its forms is shallow in r²SCAN.", "HSE06": 0.41, "DD-PBE0": 0.08, "HISS": 0.3, "HSE06, relaxed": 0.36}, {"member": "cell 3, site 121 (In2Zn2)", "note": "Its own metals are InZn2. One of its forms is shallow in r²SCAN.", "HSE06": 1.88, "DD-PBE0": 1.56, "HISS": 1.79}, {"member": "cell 3, site 135 (In4)", "note": "Its own metals are In3. One of its forms is shallow in r²SCAN.", "HSE06": 1.02, "HSE06, relaxed": 0.97}, {"member": "cell 4, site 109 (GaZn3)", "note": "Its own metals are Zn3. One of its forms is shallow in r²SCAN.", "DD-PBE0": -0.1, "HISS": 0.0, "HSE06, relaxed": 0.2}, {"member": "cell 4, site 117 (In2Zn2)", "note": "Its own metals are Zn2. One of its forms is shallow in r²SCAN.", "HSE06": 0.11, "DD-PBE0": -0.22, "HISS": -0.09, "HSE06, relaxed": 0.07}, {"member": "cell 5, site 154 (In3Zn)", "note": "Its own metals are In3. One of its forms is shallow in r²SCAN.", "HISS": 1.08, "HSE06, relaxed": 1.2}, {"member": "cell 5, site 88 (InZn2)", "note": "Its own metals are Zn4. One of its forms is shallow in r²SCAN.", "HSE06": 0.4, "DD-PBE0": 0.05, "HISS": 0.17}, {"member": "cell 6, site 119 (In3Zn)", "note": "Its own metals are In2. One of its forms is shallow in r²SCAN.", "HSE06, relaxed": 1.2}, {"member": "cell 6, site 121 (In2Ga)", "note": "Its own metals are In2. One of its forms is shallow in r²SCAN.", "DD-PBE0": 0.64, "HISS": 0.9, "HSE06, relaxed": 0.85}, {"member": "cell 7, site 161 (In2Zn2)", "note": "Its own metals are In2Zn. One of its forms is shallow in r²SCAN.", "HSE06, relaxed": 1.15}, {"member": "cell 7, site 80 (GaZn2)", "note": "One of its forms is shallow in r²SCAN.", "HSE06": 0.37, "DD-PBE0": 0.03, "HISS": 0.15, "HSE06, relaxed": 0.33}]}, {"quantity": "the Fermi level at which the ion at charge +1 would take two electrons and part into a neutral vacancy and a distant ion, from the conduction edge, in eV", "methods_and_checks": ["Plane-wave PAW DFT in our DFT code, in periodic amorphous cells of about 72 metal atoms that a learned potential quenched and r²SCAN relaxed. r²SCAN found the structures, and the hybrids are single points there. DD-PBE0 has 1/ε∞ of exact exchange, and HISS is a double range-separated hybrid. Each site is an O that was chosen at random, apart from its cell's others. \"HSE06, relaxed\" is no single point, but has each structure converged again in HSE06. At each charge DFT relaxed starting structures about the site. Where a first round of those gave a form of the wanted sort, with an even number of electrons, a learned potential proposed more. The lowest form of that sort was taken, which needn't be the lowest in the cell. Where hops were searched, it then settled, step by step, into any lower minimum that it reaches with its charge kept, either over less than 0.2 eV or, if that minimum is no hop away, by a way no higher than its lowest hop. The film wasn't annealed about it. At +1 it's the ion F⁻ at the chosen O's site, or within 2.5 Å of it. At −1, r²SCAN searched for a form that traps two further electrons on metals, of which one lies within 4.2 Å of that site or of the ion. Where there is none, or the level (+1/−1) lies over the conduction edge, it's a shallow donor as far as this search shows, and any such trap is at most metastable. Its starts had the ion at or beside its site, so that form and level are for an ion that has had no time to diffuse away. Parting into a neutral vacancy and a distant ion is often lower, and is estimated apart, where both were calculated. That adds the vacancy's formation energy to that of the added ion that is its cell's lowest in r²SCAN, with no interaction or barrier. Charge 0 wasn't searched, since all three traps of one electron that we tested gave it to the band in a larger cell. A formation energy has the Fermi level at the same method's conduction edge, counts F from ½F₂ and O from ½O₂ at rest, and has Kumagai and Oba's correction for a charge's images. A level (q/q′) is the Fermi level at which those charges' lowest forms tie. Unless they say otherwise, levels are counted from the same method's conduction edge in the perfect cell, with its atoms at rest, so a positive one is in the band. The valence edge is that cell's highest filled level, and a level under it means that the holes would rather be in the band. Two charges' forms may lie at different places, and what is calculated from both then includes the energy of that move. A site that has no such form, as one that traps nothing, has no value. At 30 sites of ten such defects in three compositions, r²SCAN's search was repeated with up to twice the starts and other random shakes. Of their 55 forms, 51 kept their energy within 0.05 eV. The other four differed by 0.3 to 0.5 eV (20 to 35% of r²SCAN's mean gap), two each way, so a search can miss a lower form. The two that fell were among the five traps beside F or Cl, so the level (+1/−1) may well be too high, there by 0.15 eV. In cells four times as large, relaxed again in r²SCAN at the lower cutoff and with no new search, 55 formation energies moved by 0.13 eV, and 39 levels by 0.12 (root mean squares; both about 9% of that gap). Those of charged added O, of two holes and of two trapped electrons moved by up to 0.5. At the same structures, 16 r²SCAN levels differed in VASP by 0.04 eV, and 47 formation energies by 0.08 (root mean squares; 3 and 6% of that gap). From each method's conduction edge, 27 two-electron levels of added O, and of N, F or Cl in an O's place, lay on average 0.60 eV higher in r²SCAN than in the RPA with G₀W₀'s edge, and 0.42 higher in HSE06 (20 and 14% of G₀W₀'s gap). DD-PBE0's and HISS's differed from the RPA's by 2 and 4% of it (root mean squares). No energy or level of this defect in an amorphous film was compared with a measurement, so those and their trends with composition are unchecked. In crystals, the enthalpies of making ZnF₂ and GaF₃ from their metals' oxides and F₂, with O₂ given off, were compared with measured ones, at 298 K and with r²SCAN's harmonic modes. HSE06's were 2.5% off (0.05 eV for each F; a root mean square), within our bar of 0.2 eV, r²SCAN's and DD-PBE0's 3%, and HISS's 6%. In crystalline In₂O₃ and ZnO, r²SCAN's search found no form that traps further electrons. That agrees with measured films of In₂O₃ and (Mg,Zn)O, in which F is a shallow donor, though most of their F gives no carrier. HSE06's gap of amorphous InGaZnO₄ is 21% under measured ones, and DD-PBE0's and HISS's are 8 to 9% over."], "members": [{"member": "cell 1, site 117 (In2Zn)", "note": "The bare vacancy is shallow in r²SCAN.", "r²SCAN": 1.13, "HSE06": 0.97, "DD-PBE0": 0.65, "HISS": 0.78}, {"member": "cell 1, site 143 (InZn2)", "HSE06": 0.77, "DD-PBE0": 0.44, "HSE06, relaxed": 0.73}, {"member": "cell 2, site 155 (InGaZn2)", "note": "The bare vacancy is shallow in r²SCAN.", "r²SCAN": 0.22, "HSE06": 0.07, "DD-PBE0": -0.26, "HISS": -0.17, "HSE06, relaxed": 0.0}, {"member": "cell 2, site 161 (InGa2Zn)", "r²SCAN": 0.71, "HSE06": 0.54, "DD-PBE0": 0.2, "HISS": 0.3, "HSE06, relaxed": 0.5}, {"member": "cell 3, site 121 (In2Zn2)", "r²SCAN": 0.54, "HSE06": 0.34, "DD-PBE0": 0.0, "HISS": 0.03}, {"member": "cell 4, site 109 (GaZn3)", "r²SCAN": 1.06, "HSE06": 0.96, "DD-PBE0": 0.63}, {"member": "cell 4, site 117 (In2Zn2)", "HSE06": 0.54, "DD-PBE0": 0.2, "HISS": 0.28, "HSE06, relaxed": 0.5}, {"member": "cell 5, site 154 (In3Zn)", "note": "The bare vacancy is shallow in r²SCAN.", "r²SCAN": 1.3, "HSE06": 1.11, "DD-PBE0": 0.78, "HISS": 0.88, "HSE06, relaxed": 1.07}, {"member": "cell 5, site 88 (InZn2)", "note": "A form of it settled lower while its hops were searched.", "r²SCAN": 0.88, "HSE06": 0.73, "DD-PBE0": 0.4, "HISS": 0.49, "HSE06, relaxed": 0.7}, {"member": "cell 6, site 119 (In3Zn)", "note": "The bare vacancy is shallow in r²SCAN.", "HSE06": 0.77, "DD-PBE0": 0.46, "HSE06, relaxed": 0.73}, {"member": "cell 7, site 161 (In2Zn2)", "HSE06": 1.03, "HISS": 0.74, "HSE06, relaxed": 1.0}, {"member": "cell 7, site 80 (GaZn2)", "r²SCAN": 0.75, "HSE06": 0.64, "DD-PBE0": 0.3, "HISS": 0.41, "HSE06, relaxed": 0.6}]}, {"quantity": "the energy of filling the same site's vacancy from ½F₂, from charge 0 to +1, with electrons at the conduction edge, in eV", "methods_and_checks": ["Plane-wave PAW DFT in our DFT code, in periodic amorphous cells of about 72 metal atoms that a learned potential quenched and r²SCAN relaxed. r²SCAN found the structures, and the hybrids are single points there. DD-PBE0 has 1/ε∞ of exact exchange, and HISS is a double range-separated hybrid. Each site is an O that was chosen at random, apart from its cell's others. \"HSE06, relaxed\" is no single point, but has each structure converged again in HSE06. At each charge DFT relaxed starting structures about the site. Where a first round of those gave a form of the wanted sort, with an even number of electrons, a learned potential proposed more. The lowest form of that sort was taken, which needn't be the lowest in the cell. Where hops were searched, it then settled, step by step, into any lower minimum that it reaches with its charge kept, either over less than 0.2 eV or, if that minimum is no hop away, by a way no higher than its lowest hop. The film wasn't annealed about it. At +1 it's the ion F⁻ at the chosen O's site, or within 2.5 Å of it. At −1, r²SCAN searched for a form that traps two further electrons on metals, of which one lies within 4.2 Å of that site or of the ion. Where there is none, or the level (+1/−1) lies over the conduction edge, it's a shallow donor as far as this search shows, and any such trap is at most metastable. Its starts had the ion at or beside its site, so that form and level are for an ion that has had no time to diffuse away. Parting into a neutral vacancy and a distant ion is often lower, and is estimated apart, where both were calculated. That adds the vacancy's formation energy to that of the added ion that is its cell's lowest in r²SCAN, with no interaction or barrier. Charge 0 wasn't searched, since all three traps of one electron that we tested gave it to the band in a larger cell. A formation energy has the Fermi level at the same method's conduction edge, counts F from ½F₂ and O from ½O₂ at rest, and has Kumagai and Oba's correction for a charge's images. A level (q/q′) is the Fermi level at which those charges' lowest forms tie. Unless they say otherwise, levels are counted from the same method's conduction edge in the perfect cell, with its atoms at rest, so a positive one is in the band. The valence edge is that cell's highest filled level, and a level under it means that the holes would rather be in the band. Two charges' forms may lie at different places, and what is calculated from both then includes the energy of that move. A site that has no such form, as one that traps nothing, has no value. At 30 sites of ten such defects in three compositions, r²SCAN's search was repeated with up to twice the starts and other random shakes. Of their 55 forms, 51 kept their energy within 0.05 eV. The other four differed by 0.3 to 0.5 eV (20 to 35% of r²SCAN's mean gap), two each way, so a search can miss a lower form. The two that fell were among the five traps beside F or Cl, so the level (+1/−1) may well be too high, there by 0.15 eV. In cells four times as large, relaxed again in r²SCAN at the lower cutoff and with no new search, 55 formation energies moved by 0.13 eV, and 39 levels by 0.12 (root mean squares; both about 9% of that gap). Those of charged added O, of two holes and of two trapped electrons moved by up to 0.5. At the same structures, 16 r²SCAN levels differed in VASP by 0.04 eV, and 47 formation energies by 0.08 (root mean squares; 3 and 6% of that gap). From each method's conduction edge, 27 two-electron levels of added O, and of N, F or Cl in an O's place, lay on average 0.60 eV higher in r²SCAN than in the RPA with G₀W₀'s edge, and 0.42 higher in HSE06 (20 and 14% of G₀W₀'s gap). DD-PBE0's and HISS's differed from the RPA's by 2 and 4% of it (root mean squares). No energy or level of this defect in an amorphous film was compared with a measurement, so those and their trends with composition are unchecked. In crystals, the enthalpies of making ZnF₂ and GaF₃ from their metals' oxides and F₂, with O₂ given off, were compared with measured ones, at 298 K and with r²SCAN's harmonic modes. HSE06's were 2.5% off (0.05 eV for each F; a root mean square), within our bar of 0.2 eV, r²SCAN's and DD-PBE0's 3%, and HISS's 6%. In crystalline In₂O₃ and ZnO, r²SCAN's search found no form that traps further electrons. That agrees with measured films of In₂O₃ and (Mg,Zn)O, in which F is a shallow donor, though most of their F gives no carrier. HSE06's gap of amorphous InGaZnO₄ is 21% under measured ones, and DD-PBE0's and HISS's are 8 to 9% over."], "members": [{"member": "cell 1, site 117 (In2Zn)", "note": "The bare vacancy is shallow in r²SCAN.", "r²SCAN": -5.21, "HSE06": -4.85, "DD-PBE0": -4.57, "HISS": -5.06, "HSE06, relaxed": -4.81}, {"member": "cell 1, site 143 (InZn2)", "r²SCAN": -4.82, "HSE06": -4.45, "DD-PBE0": -4.15, "HISS": -4.54, "HSE06, relaxed": -4.42}, {"member": "cell 2, site 155 (InGaZn2)", "note": "The bare vacancy is shallow in r²SCAN.", "r²SCAN": -3.81, "HSE06": -3.42, "DD-PBE0": -3.13, "HISS": -3.54, "HSE06, relaxed": -3.29}, {"member": "cell 2, site 161 (InGa2Zn)", "r²SCAN": -4.8, "HSE06": -4.35, "DD-PBE0": -4.05, "HISS": -4.47, "HSE06, relaxed": -4.3}, {"member": "cell 3, site 121 (In2Zn2)", "r²SCAN": -4.58, "HSE06": -4.1, "DD-PBE0": -3.79, "HISS": -4.14, "HSE06, relaxed": -4.07}, {"member": "cell 4, site 109 (GaZn3)", "r²SCAN": -5.32, "HSE06": -5.04, "DD-PBE0": -4.74, "HISS": -5.2, "HSE06, relaxed": -4.99}, {"member": "cell 4, site 117 (In2Zn2)", "r²SCAN": -4.63, "HSE06": -4.18, "DD-PBE0": -3.89, "HISS": -4.32, "HSE06, relaxed": -4.13}, {"member": "cell 5, site 154 (In3Zn)", "note": "The bare vacancy is shallow in r²SCAN.", "r²SCAN": -5.43, "HSE06": -5.02, "DD-PBE0": -4.74, "HISS": -5.2, "HSE06, relaxed": -4.97}, {"member": "cell 5, site 88 (InZn2)", "r²SCAN": -4.58, "HSE06": -4.27, "DD-PBE0": -3.97, "HISS": -4.42, "HSE06, relaxed": -4.23}, {"member": "cell 6, site 119 (In3Zn)", "note": "The bare vacancy is shallow in r²SCAN.", "r²SCAN": -4.73, "HSE06": -4.35, "DD-PBE0": -4.1, "HISS": -4.62, "HSE06, relaxed": -4.29}, {"member": "cell 7, site 161 (In2Zn2)", "r²SCAN": -5.46, "HSE06": -5.01, "DD-PBE0": -4.7, "HISS": -5.05, "HSE06, relaxed": -4.98}, {"member": "cell 7, site 80 (GaZn2)", "r²SCAN": -4.52, "HSE06": -4.22, "DD-PBE0": -3.92, "HISS": -4.4, "HSE06, relaxed": -4.19}], "agreement": {"margin": 0.05, "all methods": {"on_each_member's_sign": {"agree": 12, "disagree": 0}, "on_each_pair's_order": {"agree": 52, "disagree": 5, "too_close_to_tell": 9}}, "HSE06 against r²SCAN": {"on_each_member's_sign": {"agree": 12, "disagree": 0}, "on_each_pair's_order": {"agree": 55, "disagree": 1, "too_close_to_tell": 10}, "mean_difference": 0.386, "mean_absolute_difference_as_percent_of_the_mean_size": 8.0, "mean_absolute_difference_in_changes_between_members_as_percent_of_their_mean_size": 14.5}, "DD-PBE0 against r²SCAN": {"on_each_member's_sign": {"agree": 12, "disagree": 0}, "on_each_pair's_order": {"agree": 54, "disagree": 1, "too_close_to_tell": 11}, "mean_difference": 0.678, "mean_absolute_difference_as_percent_of_the_mean_size": 14.1, "mean_absolute_difference_in_changes_between_members_as_percent_of_their_mean_size": 15.4}, "HISS against r²SCAN": {"on_each_member's_sign": {"agree": 12, "disagree": 0}, "on_each_pair's_order": {"agree": 52, "disagree": 5, "too_close_to_tell": 9}, "mean_difference": 0.244, "mean_absolute_difference_as_percent_of_the_mean_size": 5.1, "mean_absolute_difference_in_changes_between_members_as_percent_of_their_mean_size": 25.2}, "HSE06, relaxed against r²SCAN": {"on_each_member's_sign": {"agree": 12, "disagree": 0}, "on_each_pair's_order": {"agree": 55, "disagree": 2, "too_close_to_tell": 9}, "mean_difference": 0.435, "mean_absolute_difference_as_percent_of_the_mean_size": 9.0, "mean_absolute_difference_in_changes_between_members_as_percent_of_their_mean_size": 15.6}}}, {"quantity": "the energy of filling the same site's vacancy from ½F₂, from charge +2 to +1, with electrons at the conduction edge, in eV", "methods_and_checks": ["Plane-wave PAW DFT in our DFT code, in periodic amorphous cells of about 72 metal atoms that a learned potential quenched and r²SCAN relaxed. r²SCAN found the structures, and the hybrids are single points there. DD-PBE0 has 1/ε∞ of exact exchange, and HISS is a double range-separated hybrid. Each site is an O that was chosen at random, apart from its cell's others. \"HSE06, relaxed\" is no single point, but has each structure converged again in HSE06. At each charge DFT relaxed starting structures about the site. Where a first round of those gave a form of the wanted sort, with an even number of electrons, a learned potential proposed more. The lowest form of that sort was taken, which needn't be the lowest in the cell. Where hops were searched, it then settled, step by step, into any lower minimum that it reaches with its charge kept, either over less than 0.2 eV or, if that minimum is no hop away, by a way no higher than its lowest hop. The film wasn't annealed about it. At +1 it's the ion F⁻ at the chosen O's site, or within 2.5 Å of it. At −1, r²SCAN searched for a form that traps two further electrons on metals, of which one lies within 4.2 Å of that site or of the ion. Where there is none, or the level (+1/−1) lies over the conduction edge, it's a shallow donor as far as this search shows, and any such trap is at most metastable. Its starts had the ion at or beside its site, so that form and level are for an ion that has had no time to diffuse away. Parting into a neutral vacancy and a distant ion is often lower, and is estimated apart, where both were calculated. That adds the vacancy's formation energy to that of the added ion that is its cell's lowest in r²SCAN, with no interaction or barrier. Charge 0 wasn't searched, since all three traps of one electron that we tested gave it to the band in a larger cell. A formation energy has the Fermi level at the same method's conduction edge, counts F from ½F₂ and O from ½O₂ at rest, and has Kumagai and Oba's correction for a charge's images. A level (q/q′) is the Fermi level at which those charges' lowest forms tie. Unless they say otherwise, levels are counted from the same method's conduction edge in the perfect cell, with its atoms at rest, so a positive one is in the band. The valence edge is that cell's highest filled level, and a level under it means that the holes would rather be in the band. Two charges' forms may lie at different places, and what is calculated from both then includes the energy of that move. A site that has no such form, as one that traps nothing, has no value. At 30 sites of ten such defects in three compositions, r²SCAN's search was repeated with up to twice the starts and other random shakes. Of their 55 forms, 51 kept their energy within 0.05 eV. The other four differed by 0.3 to 0.5 eV (20 to 35% of r²SCAN's mean gap), two each way, so a search can miss a lower form. The two that fell were among the five traps beside F or Cl, so the level (+1/−1) may well be too high, there by 0.15 eV. In cells four times as large, relaxed again in r²SCAN at the lower cutoff and with no new search, 55 formation energies moved by 0.13 eV, and 39 levels by 0.12 (root mean squares; both about 9% of that gap). Those of charged added O, of two holes and of two trapped electrons moved by up to 0.5. At the same structures, 16 r²SCAN levels differed in VASP by 0.04 eV, and 47 formation energies by 0.08 (root mean squares; 3 and 6% of that gap). From each method's conduction edge, 27 two-electron levels of added O, and of N, F or Cl in an O's place, lay on average 0.60 eV higher in r²SCAN than in the RPA with G₀W₀'s edge, and 0.42 higher in HSE06 (20 and 14% of G₀W₀'s gap). DD-PBE0's and HISS's differed from the RPA's by 2 and 4% of it (root mean squares). No energy or level of this defect in an amorphous film was compared with a measurement, so those and their trends with composition are unchecked. In crystals, the enthalpies of making ZnF₂ and GaF₃ from their metals' oxides and F₂, with O₂ given off, were compared with measured ones, at 298 K and with r²SCAN's harmonic modes. HSE06's were 2.5% off (0.05 eV for each F; a root mean square), within our bar of 0.2 eV, r²SCAN's and DD-PBE0's 3%, and HISS's 6%. In crystalline In₂O₃ and ZnO, r²SCAN's search found no form that traps further electrons. That agrees with measured films of In₂O₃ and (Mg,Zn)O, in which F is a shallow donor, though most of their F gives no carrier. HSE06's gap of amorphous InGaZnO₄ is 21% under measured ones, and DD-PBE0's and HISS's are 8 to 9% over."], "members": [{"member": "cell 1, site 117 (In2Zn)", "r²SCAN": -4.54, "HSE06": -4.51, "DD-PBE0": -4.89, "HISS": -5.27, "HSE06, relaxed": -4.54}, {"member": "cell 1, site 143 (InZn2)", "r²SCAN": -4.34, "HSE06": -4.3, "DD-PBE0": -4.67, "HISS": -4.99, "HSE06, relaxed": -4.31}, {"member": "cell 2, site 161 (InGa2Zn)", "r²SCAN": -4.14, "HSE06": -4.14, "DD-PBE0": -4.51, "HISS": -4.8}, {"member": "cell 3, site 121 (In2Zn2)", "r²SCAN": -5.26, "HSE06": -5.32, "DD-PBE0": -5.7, "HISS": -6.05, "HSE06, relaxed": -5.32}, {"member": "cell 3, site 135 (In4)", "r²SCAN": -4.04, "HSE06": -3.91, "DD-PBE0": -4.27, "HISS": -4.47, "HSE06, relaxed": -3.91}, {"member": "cell 4, site 109 (GaZn3)", "r²SCAN": -4.19, "HSE06": -4.16, "DD-PBE0": -4.52, "HISS": -4.78, "HSE06, relaxed": -4.19}, {"member": "cell 4, site 117 (In2Zn2)", "r²SCAN": -3.86, "HSE06": -3.87, "DD-PBE0": -4.25, "HISS": -4.65, "HSE06, relaxed": -3.94}, {"member": "cell 5, site 154 (In3Zn)", "r²SCAN": -4.22, "HSE06": -4.15, "DD-PBE0": -4.53, "HISS": -4.84, "HSE06, relaxed": -4.19}, {"member": "cell 5, site 88 (InZn2)", "r²SCAN": -4.58, "HSE06": -4.5, "DD-PBE0": -4.87, "HISS": -5.12, "HSE06, relaxed": -4.51}, {"member": "cell 6, site 119 (In3Zn)", "r²SCAN": -3.77, "HSE06": -3.73, "DD-PBE0": -4.11, "HISS": -4.56, "HSE06, relaxed": -3.73}, {"member": "cell 7, site 161 (In2Zn2)", "r²SCAN": -4.69, "HSE06": -4.68, "DD-PBE0": -5.06, "HISS": -5.39, "HSE06, relaxed": -4.7}, {"member": "cell 7, site 80 (GaZn2)", "r²SCAN": -4.16, "HSE06": -4.41, "DD-PBE0": -4.8, "HISS": -5.43, "HSE06, relaxed": -4.43}], "agreement": {"margin": 0.05, "all methods": {"on_each_member's_sign": {"agree": 12, "disagree": 0}, "on_each_pair's_order": {"agree": 53, "disagree": 6, "too_close_to_tell": 7}}, "HSE06 against r²SCAN": {"on_each_member's_sign": {"agree": 12, "disagree": 0}, "on_each_pair's_order": {"agree": 57, "disagree": 2, "too_close_to_tell": 7}, "mean_difference": 0.00917, "mean_absolute_difference_in_changes_between_members_as_percent_of_their_mean_size": 20.8}, "DD-PBE0 against r²SCAN": {"on_each_member's_sign": {"agree": 12, "disagree": 0}, "on_each_pair's_order": {"agree": 57, "disagree": 2, "too_close_to_tell": 7}, "mean_difference": -0.366, "mean_absolute_difference_as_percent_of_the_mean_size": 8.5, "mean_absolute_difference_in_changes_between_members_as_percent_of_their_mean_size": 22.3}, "HISS against r²SCAN": {"on_each_member's_sign": {"agree": 12, "disagree": 0}, "on_each_pair's_order": {"agree": 53, "disagree": 6, "too_close_to_tell": 7}, "mean_difference": -0.713, "mean_absolute_difference_as_percent_of_the_mean_size": 16.5, "mean_absolute_difference_in_changes_between_members_as_percent_of_their_mean_size": 46.4}, "HSE06, relaxed against r²SCAN": {"on_each_member's_sign": {"agree": 11, "disagree": 0}, "on_each_pair's_order": {"agree": 49, "disagree": 2, "too_close_to_tell": 4}, "mean_difference": -0.0109, "mean_absolute_difference_as_percent_of_the_mean_size": 1.5, "mean_absolute_difference_in_changes_between_members_as_percent_of_their_mean_size": 22.6}}}, {"quantity": "the barrier of the lowest hop found at charge +1 (F moves to another place), in eV", "methods_and_checks": ["Plane-wave PAW DFT in our DFT code, in periodic amorphous cells of about 72 metal atoms that a learned potential quenched and r²SCAN relaxed. r²SCAN found the structures, and the hybrids are single points there. DD-PBE0 has 1/ε∞ of exact exchange, and HISS is a double range-separated hybrid. Each site is an O that was chosen at random, apart from its cell's others. \"HSE06, relaxed\" is no single point, but has each structure converged again in HSE06. At each charge DFT relaxed starting structures about the site. Where a first round of those gave a form of the wanted sort, with an even number of electrons, a learned potential proposed more. The lowest form of that sort was taken, which needn't be the lowest in the cell. Where hops were searched, it then settled, step by step, into any lower minimum that it reaches with its charge kept, either over less than 0.2 eV or, if that minimum is no hop away, by a way no higher than its lowest hop. The film wasn't annealed about it. At +1 it's the ion F⁻ at the chosen O's site, or within 2.5 Å of it. At −1, r²SCAN searched for a form that traps two further electrons on metals, of which one lies within 4.2 Å of that site or of the ion. Where there is none, or the level (+1/−1) lies over the conduction edge, it's a shallow donor as far as this search shows, and any such trap is at most metastable. Its starts had the ion at or beside its site, so that form and level are for an ion that has had no time to diffuse away. Parting into a neutral vacancy and a distant ion is often lower, and is estimated apart, where both were calculated. That adds the vacancy's formation energy to that of the added ion that is its cell's lowest in r²SCAN, with no interaction or barrier. Charge 0 wasn't searched, since all three traps of one electron that we tested gave it to the band in a larger cell. A hop moves the defect by over 1.5 Å, or changes which anions are bonded to each other. It keeps its charge all the way, and in r²SCAN has a barrier back of at least 0.15 eV. Ways on which the charge leaves for a band weren't aimed at, and don't count. A move of under 2.5 Å counts only if the ion both loses a metal and gains one. Changing places with an O was hardly searched. A hop may only cross the void that it's in, and leaving that can take several times as much, so the lowest doesn't show how mobile it is. Its hops were aimed at places between the film's atoms. Most leave its own site vacant, though an O may move in. Those by way of a second vacancy, which may be far lower, weren't searched. A hop's barrier is r²SCAN's highest saddle over the start, with no zero-point energy or correction for images. Where it has several, those within 0.1 eV of that one were tested too, and some lower ones, as where its prefactor is large. Its rate adds the waiting time over any of them that lengthens the wait by a quarter or more in some method. An untested one may still be the slowest. A rate is along that one way, and counts no time in any minimum but the start. A hop's end may fall further. A single hop may be undone, so these aren't the activation energies of diffusion. A hop is a site's lowest of its sort in r²SCAN, even where the defect would sooner ionise. A site has no value where none of that sort was converged, and may have none where its search suggests a lower one, so those that have one needn't be typical. Nor has it one in a method in which the hop is shallow, with a filled level at its start or a counted saddle over the conduction edge or within 0.3 eV of it. Of a site's hops that end with the same sort of bonds among anions, only the lowest counts, and none does where a lower way was left unjoined. At 14 sites of seven such defects in two compositions, r²SCAN's search was repeated with about twice the starts and paths. Two, of F and Cl in an O's place, found lower starts and hadn't ended. Of the others' 14 lowest barriers, eight stayed within 0.05 eV, and six fell, by 3 to 23%, so a lower hop is often missed. Converged again in cells four times as large, in r²SCAN at the lower cutoff, 13 barriers moved by 0.06 eV (root mean square; 4% of their mean), and one of them by about 20%. Another, which moves 26 atoms, didn't converge there. At the same structures, 94 r²SCAN barriers, none of them O₂'s, differed in VASP by 0.05 eV (root mean square; 4% of their mean), and the oxide ion's by 9%. Against the RPA at the same structures, 131 barriers of F, Cl, N₂ and the oxide ion differed by 8% in r²SCAN, 4% in HSE06, 5% in DD-PBE0 and 14% in HISS (root mean squares, over their mean of 1.3 eV). These defects' prefactors weren't tested, and nor was the harmonic approximation. We know of no measured barrier or rate that is surely this defect's, so these values are unchecked."], "members": [{"member": "cell 1, site 143 (InZn2)", "note": "Its own metals are In2Zn.", "r²SCAN": 2.35, "HSE06": 2.42, "DD-PBE0": 2.42, "HISS": 2.51, "HSE06, relaxed": 2.41}, {"member": "cell 2, site 155 (InGaZn2)", "r²SCAN": 0.45, "HISS": 0.65, "HSE06, relaxed": 0.49}, {"member": "cell 2, site 161 (InGa2Zn)", "note": "Its own metals are InGaZn.", "r²SCAN": 0.8, "HSE06": 0.77, "DD-PBE0": 0.77, "HISS": 0.74}, {"member": "cell 3, site 121 (In2Zn2)", "note": "Its own metals are In2Zn.", "r²SCAN": 2.55, "HSE06": 2.68, "DD-PBE0": 2.69, "HISS": 2.86, "HSE06, relaxed": 2.7}, {"member": "cell 3, site 135 (In4)", "note": "Its own metals are In3.", "r²SCAN": 1.7, "HSE06": 1.68, "DD-PBE0": 1.69, "HISS": 1.79, "HSE06, relaxed": 1.69}, {"member": "cell 4, site 109 (GaZn3)", "note": "Its own metals are Zn3.", "r²SCAN": 1.13, "HSE06": 1.16, "DD-PBE0": 1.16, "HSE06, relaxed": 1.16}, {"member": "cell 4, site 117 (In2Zn2)", "r²SCAN": 2.96, "HSE06": 3.07, "DD-PBE0": 3.09, "HISS": 3.31, "HSE06, relaxed": 3.07}, {"member": "cell 5, site 154 (In3Zn)", "note": "Its own metals are In3.", "r²SCAN": 1.6, "HSE06": 1.6, "DD-PBE0": 1.61, "HISS": 1.71, "HSE06, relaxed": 1.59}, {"member": "cell 5, site 88 (InZn2)", "note": "It starts from a lower form than the first search's, into which it settled.", "r²SCAN": 1.6, "HSE06": 1.61, "DD-PBE0": 1.62, "HISS": 1.77, "HSE06, relaxed": 1.61}, {"member": "cell 6, site 119 (In3Zn)", "r²SCAN": 1.5, "HSE06": 1.55, "DD-PBE0": 1.56, "HISS": 1.73}, {"member": "cell 6, site 121 (In2Ga)", "note": "Its own metals are In2. It starts from a lower form than the first search's, into which it settled.", "r²SCAN": 1.16, "HSE06": 1.11, "DD-PBE0": 1.11, "HISS": 1.09, "HSE06, relaxed": 1.11}, {"member": "cell 7, site 161 (In2Zn2)", "note": "Its own metals are In2Zn.", "r²SCAN": 1.91, "HSE06": 2.02, "DD-PBE0": 2.02, "HISS": 2.14, "HSE06, relaxed": 2.03}, {"member": "cell 7, site 80 (GaZn2)", "r²SCAN": 2.45, "HSE06": 2.43, "DD-PBE0": 2.41, "HISS": 2.25, "HSE06, relaxed": 2.43}]}]}